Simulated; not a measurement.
{"formula": "KLi4NbO5", "space_group": "P-1", "property": "large polarons", "method": {"name": "r²SCAN, by Fröhlich's model and Feynman's solution of it, from the band masses, the Born charges and the vibrations at Γ", "program": "dft", "known_error": "In our tests on six simple semiconductors and halides, the electrons' coupling lay within 20% of the value that follows from measurements in five (listed by Devreese, arXiv:cond-mat/0004497) and was half of it in CuCl (whose measured phonon we took from memory), and holes, edges of d or f bands and compounds of Pb, Bi or Po weren't tested."}, "notes": ["Masses are in electron masses, at the polar phonons' energy from each band edge, and α is the Fröhlich coupling. The model leaves out short-range forces, which can trap a carrier whatever its α.", "Here k is in the reciprocal vectors of the cell that is given.", "The remaining notes are on the crystal's structure and ground state.", "In a wide-gap oxide of Ti, V, Nb, Ta, Mo or W, the gap in r²SCAN is typically 0 to 15% below the measured edge of absorption, by our tests."], "values": {"electron_frohlich_coupling": null, "electron_polaron_binding_meV": null, "electron_polaron_mass_m_e": null, "hole_frohlich_coupling": 7.63, "hole_polaron_binding_meV": null, "hole_polaron_mass_m_e": null, "mean_longitudinal_polar_phonon_meV": 67}, "structure": {"cell": {"a": 5.774, "b": 5.886, "c": 8.212, "alpha": 88.22, "beta": 79.08, "gamma": 60.74}, "sites": [["K", "2i", 0.1139, 0.237, 0.0829], ["Li", "2i", 0.0952, 0.6107, 0.4159], ["Li", "2i", 0.1603, -0.0018, 0.3788], ["Li", "2i", 0.3859, 0.6637, 0.1142], ["Li", "2i", 0.4079, 0.3956, 0.602], ["Nb", "2i", 0.3558, 0.9396, 0.6988], ["O", "2i", 0.0221, 0.8158, 0.2257], ["O", "2i", 0.2408, 0.7562, 0.553], ["O", "2i", 0.2799, 0.2351, 0.4659], ["O", "2i", 0.424, 0.7125, 0.869], ["O", "2i", 0.474, 0.1649, 0.7785]], "relaxed_in": "r²SCAN", "starting_structure": "a calculated one from the Materials Project"}, "ground_state": {"method": "r²SCAN", "program": "dft", "energy_above_hull_meV_per_atom": 0, "magnetic_order": "none"}, "notes_on_the_results": {"notes": ["ε∞ is 3.23 and ε₀ is 11.5, and 1/ε∞ − 1/ε₀, as a mean over directions, is 0.222. The longitudinal polar modes that screen most lie between 21 and 100 meV. One mean stands for them only roughly.", "Electrons, at a point near k = (0.07, 0.53, −0.16): the conductivity mass is 7.0, and α uses ⟨√m⟩² = 7.9. Summed over the polar modes, α is 9.24, and with a mean phonon of 67 meV the length √(ħ/2mω) is 2.7 Å. The polaron is bound by 802 meV, and its mass is 640. With the band's anisotropy, the coupling adds to the polaron's mass, to first order, as α = 10.89 would in a round band. By direction and band, the masses run from about 3.1 to 18 or more, so one mass stands for them only roughly. The polaron's binding and mass are unsure, since so strongly coupled a carrier may well trap itself and hop, which a large polaron's model doesn't describe. Many carriers would lie further from the edge than the band was followed, so the conductivity mass and the polaron's mass are rough. None of these numbers for the electrons counts as a value, since in r²SCAN another valley at a point near k = (0, 0, 0.5), or a flat stretch of the band, lies within 0.05 eV of their edge, and the model leaves that out.", "Holes, at a point near k = (0.02, −0.13, 0.34): the conductivity mass is 3.5, and α uses ⟨√m⟩² = 5.2. Summed over the polar modes, α is 7.63, and with a mean phonon of 66 meV the length √(ħ/2mω) is 3.3 Å. The polaron is bound by 600 meV, and its mass is 220. With the band's anisotropy, the coupling adds to the polaron's mass, to first order, as α = 12.31 would in a round band. By direction and band, the masses run from about 1.1 to 25 or more, so one mass stands for them only roughly. The polaron's binding and mass count as no value, since so strongly coupled a carrier may well trap itself and hop, which a large polaron's model doesn't describe. Many carriers would lie further from the edge than the band was followed, so the conductivity mass and the polaron's mass are rough.", "Each band within 0.12 eV of an edge is calculated out to 0.4 Å⁻¹ from it, and interpolated smoothly between the calculated directions. The conductivity mass is from the carriers' mean squared speed in those bands, by Boltzmann's weights. Their kT is set to two fifths of the phonons' energy, so that a parabolic band's current would be carried at that energy.", "For the coupling and the range of masses, a band is taken as a parabola in each direction, which understates α and the polaron's mass where it flattens further out. Where it doesn't reach the phonons' energy, the parabola is fitted where it comes nearest to that, and is rough. In the coupling, a split-off band counts by its Boltzmann factor at 300 K, or is left out if it's over 0.04 eV away and flat in some direction. A polaron's mass is the conductivity mass times the factor that Feynman's whole solution gives for the ellipsoid that best fits its band."]}, "run_times": {"this_property": ["r²SCAN DFPT Γ-point phonons, permittivity and Born charges with their ground state (22 atoms, 48 k-points, further k-points of its own for the field's response): 42 s on 16 vCPUs (AMD EPYC).", "r²SCAN single point with band energies, 4 runs (22 atoms, 48 k-points): from 9 s (bands at 22 k-points) to 29 s (bands at 393 k-points) on 16 vCPUs (Intel Xeon), summing to 67 s.", "r²SCAN single point with band energies, 2 runs (22 atoms, 48 k-points, bands at 1 k-point): 13 to 14 s each on 4 vCPUs (Intel Xeon).", "Together these used 31 vCPU-minutes."]}}